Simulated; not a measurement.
{"formula": "Li3BiO(OH)4·2H2O", "space_group": "P-1", "property": "spin–orbit splittings at the band edges", "method": {"name": "r²SCAN with spin–orbit coupling", "program": "dft", "known_error": "In our tests on 11 semiconductors with no atom heavier than tellurium, r²SCAN's split-off energies were typically 5% under the measured ones (in Carrier and Wei, arXiv:cond-mat/0403409), while its gaps are usually too narrow, and its spin splittings have had only one test against measurement (Sakano et al., arXiv:1205.3005)."}, "notes": ["The bands, and so the gap, were made self-consistent with spin–orbit coupling, with no atom moved.", "The crystal has an inversion, which with time reversal keeps every level twofold, so no band's spins are split.", "The ground state's gap with the coupling is from another run, whose band edges were sought in another way.", "Coordinates of k are in the reciprocal axes of the conventional cell.", "The remaining notes are on the crystal's structure and ground state.", "Without spin–orbit coupling, a wide gap in r²SCAN+rVV10 of an oxide of Bi is typically within about 10% of the measured edge of absorption.", "With spin–orbit coupling a gap in r²SCAN+rVV10 is usually too narrow, so it needn't be nearer the real one than the gap without."], "caution": "The crystal's structure or ground state is in some doubt; see the notes after the results.", "structure": {"cell": {"a": 6.268, "b": 6.856, "c": 7.814, "alpha": 88.69, "beta": 92.2, "gamma": 65.59}, "sites": [["Li", "2i", 0.0185, 0.155, 0.3825], ["Li", "2i", 0.1956, 0.3781, 0.5997], ["Li", "2i", 0.3321, 0.6294, 0.3765], ["Bi", "2i", 0.4661, 0.8855, 0.6862], ["O", "2i", 0.0812, 0.1237, 0.6315], ["O", "2i", 0.0967, 0.1213, 0.1216], ["O", "2i", 0.164, 0.3977, 0.3579], ["O", "2i", 0.2526, 0.6941, 0.1031], ["O", "2i", 0.2484, 0.3768, 0.9203], ["O", "2i", 0.3203, 0.6177, 0.6425], ["O", "2i", 0.4464, 0.8562, 0.4196], ["H", "2i", -0.0033, 0.8304, 0.2625], ["H", "2i", 0.0491, 0.8139, 0.9564], ["H", "2i", 0.1598, 0.963, 0.1125], ["H", "2i", 0.0986, 0.4445, 0.2427], ["H", "2i", 0.2089, 0.2757, -0.0117], ["H", "2i", 0.2445, 0.4923, -0.0002], ["H", "2i", 0.3189, 0.5627, 0.757], ["H", "2i", 0.4076, 0.6875, 0.0839]], "relaxed_in": "r²SCAN+rVV10", "starting_structure": "a calculated one from the Alexandria database"}, "values": {"r²SCAN_gap_without_the_coupling_eV": 4.71, "r²SCAN_gap_with_the_coupling_eV": 4.35, "valence_top_at": "near k = (−0.37, 0.25, 0.08)", "conduction_bottom_at": "zone-boundary point k = (0, 0.5, 0.5)", "valence_spin_splitting_meV": 0, "valence_spin_splitting_coefficient_α_eV_Å": 0, "conduction_spin_splitting_meV": 0, "conduction_spin_splitting_coefficient_α_eV_Å": 0}, "ground_state": {"method": "r²SCAN+rVV10", "program": "dft", "energy_above_hull_meV_per_atom": 22, "magnetic_order": "none"}, "notes_on_the_results": {"notes": ["Without the coupling, neither edge is a threefold level that lies clear of the other bands, so no split-off energy is given.", "The remaining notes are on the crystal's structure and ground state.", "The crystal's relaxation moved far from the starting structure."]}, "run_times": {"this_property": ["r²SCAN single point, 2 runs (38 atoms): 10 s (48 k-points) and 20 s (144 k-points) on 16 vCPUs (Intel Xeon).", "r²SCAN single point with band energies, 4 runs (38 atoms, 48 k-points): from 11 s (bands at 30 k-points) to 42 s (bands at 125 k-points) on 16 vCPUs (Intel Xeon), summing to 83 s.", "r²SCAN+SOC single point with band energies (38 atoms, 48 k-points, with a search for the band edges over many further k-points): 28 s on 16 vCPUs (Intel Xeon).", "Together these used 38 vCPU-minutes."]}}